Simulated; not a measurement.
{"formula": "CsFe2S3", "space_group": "Cmcm", "property": "core-level binding energy in X-ray photoemission", "of": {"line": "S 2p3/2"}, "method": {"name": "HSE06 without the valence electrons' spin–orbit coupling, with a core electron taken out of one atom in a supercell of 48 atoms, and the valence electrons relaxed (ΔSCF)", "program": "dft", "known_error": "In our tests without moments, this calculation in HSE06 missed 25 measured lines of B to Ti by 0.45 eV on average, mostly on the low side."}, "notes": ["The spins were started in the crystal's antiferromagnetic order.", "Counted from the valence band's top, an energy tells as much of that top as of the atom's charge, and a spectrum that is counted from the Fermi level would lie higher.", "The sites of S are numbered as the structure lists them, and a value without a site is the mean over its atoms.", "The energies are the calculation's own, with no measured line to set their scale. In the supercell, the DFT code's search for a lower state of the electrons was off. Satellites, vibrations and surfaces are left out.", "The remaining notes are on the crystal's structure and ground state.", "Without a U, the gap in r²SCAN+rVV10 of a compound with moments on an open d shell can be several times too narrow.", "r²SCAN+rVV10 can choose the wrong magnetic order, or give one to a crystal that really has none."], "structure": {"cell": {"a": 9.443, "b": 11.457, "c": 5.501}, "sites": [["Cs", "4c", 0, 0.1656, 0.25], ["Fe", "8e", 0.3594, 0, 0], ["S", "4c", 0, 0.614, 0.25], ["S", "8g", 0.2325, 0.8918, 0.25]], "relaxed_in": "r²SCAN+rVV10", "starting_structure": "a measured one from the Crystallography Open Database"}, "values": {"binding_energy_from_the_valence_band_top_eV": 160.12, "binding_energy_from_the_valence_band_top_by_site_eV": {"S1": 160.93, "S2": 159.71}, "counted_from": "the valence band's top"}, "ground_state": {"method": "r²SCAN+rVV10", "program": "dft", "energy_above_hull_meV_per_atom": 0, "magnetic_order": "antiferromagnetic"}, "notes_on_the_results": {"notes": ["The same calculation in plain r²SCAN gives a mean of 162.91 eV. Part of that difference is the core's own, and alike in all of the element's crystals.", "The hole leaves the supercell charged. The DFT code adds 0.28 eV for its periodic images, with the electrons' permittivity of 4.3 to 8.6 that it gives in PBEsol+U."]}, "run_times": {"this_property": ["HSE06 single point (24 atoms, 18 k-points, spin-polarised): 64 s on 16 vCPUs (AMD EPYC).", "PBEsol+U DFPT permittivity and Born charges with their ground state (24 atoms, 36 k-points, further k-points of its own for the field's response, spin-polarised): 1.9 min on 16 vCPUs (AMD EPYC).", "pydefect, image-charge correction: 2 s on 4 vCPUs (AMD EPYC).", "HSE06 ΔSCF core-level binding energy from a ground state and a core-hole run, 2 runs (48 atoms, 9 k-points, spin-polarised): 59 to 84 min each on 32 vCPUs (Intel Xeon).", "r²SCAN+rVV10 single point (24 atoms, 18 k-points, spin-polarised): 12 s on 16 vCPUs (Intel Xeon).", "r²SCAN single point (24 atoms, 18 k-points, spin-polarised): 11 s on 16 vCPUs (AMD EPYC).", "r²SCAN ΔSCF core-level binding energy from a ground state and a core-hole run, 2 runs (48 atoms, 9 k-points, spin-polarised): 4.8 to 4.9 min each on 16 vCPUs (Intel Xeon).", "Together these used 80 vCPU-hours."]}}